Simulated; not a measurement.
{"formula": "Y4NiTe3", "space_group": "Cmmm", "property": "Bader charges", "method": {"name": "r²SCAN+rVV10, with Bader's analysis of the density", "program": "our DFT code", "known_error": "In our tests on over 100 crystals, our DFT code's and VASP's mean charges of an element differed by 0.01 e in the median, and by about 0.3 e at most, in perchlorates, where our DFT code's match a calculation with all the electrons."}, "notes": ["Sites are numbered by element in the order of the structure's list, and are given only where an element's atoms differ by 0.05 e or more.", "A Bader charge is not an oxidation state: in a salt it's usually smaller, and in an alloy it also counts how the atoms share the space.", "Our own script averages the atoms' charges, and gives any maximum of the density on a bond between two like atoms of a non-metal or metalloid to those atoms.", "Electrons between the atoms, as in an electride, count as an atom's unless the density has a maximum there.", "The values leave out spin–orbit coupling."], "caution": "The crystal's structure or ground state is in some doubt; see the notes after the results.", "structure": {"cell": {"a": 8.805, "b": 12.128, "c": 4.146}, "sites": [["Y", "4g", 0.2854, 0, 0], ["Y", "4j", 0, 0.2739, 0.5], ["Ni", "2c", 0.5, 0, 0.5], ["Te", "2d", 0, 0, 0.5], ["Te", "4e", 0.25, 0.25, 0]], "relaxed_in": "r²SCAN+rVV10", "starting_structure": "a calculated one from the Alexandria database"}, "values": {"mean_charges_e": {"Y": 1.65, "Ni": -2.22, "Te": -1.46}, "charges_of_unlike_sites_e": {"Te1": -1.37, "Te2": -1.5}, "mean_basin_volumes_Å3": {"Y": 17.1, "Ni": 32.0, "Te": 40.3}}, "ground_state": {"method": "r²SCAN+rVV10", "program": "our DFT code", "energy_above_hull_meV_per_atom": 69, "magnetic_order": "antiferromagnetic"}, "notes_on_the_results": {"notes": ["The remaining notes are on the crystal's structure and ground state.", "Only some starts reach its moments, and DFT often gives such a metal moments that the real one lacks, so this one's may not be real."]}, "run_times": {"this_property": ["Our DFT code, r²SCAN+rVV10 single point with Bader charges (16 atoms, 192 k-points, spin-polarised): 69 s on 16 vCPUs (AMD EPYC)."]}}